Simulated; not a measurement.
{"formula": "EuCl2·2H2O", "space_group": "C2/c", "property": "electric field gradients and quadrupole couplings", "method": {"name": "r²SCAN+rVV10", "program": "dft", "known_error": "In our tests on 74 crystals, none a known magnet or with a U, 83 quadrupole couplings lay typically 10% from the measured ones, but small ones can be far off, and in four salts with nearly degenerate d orbitals Fe's Mössbauer splittings were mostly 1.6 to 3 times too large."}, "notes": ["The gradients are for atoms at rest. Vzz is the tensor's principal value of largest size. A coupling is the size of eQVzz/h, for the isotope's tabulated quadrupole moment Q (Stone, IAEA, INDC(NDS)-0833, 2021). A site's number counts its element's sites in the structure's order.", "Spin–orbit coupling is left out, which can move the gradients at and beside Eu. In our tests it moved some heavy elements' by next to nothing, and Bi's in Bi₂Se₃ by over half.", "We haven't compared a gradient at Eu with measurement, so the known error doesn't cover it.", "The gradients are those of the magnetic state, whose order, uneven filling of the orbitals or slight distortion can give a site a gradient or an asymmetry that the structure's symmetry forbids. Where it makes a site's atoms differ, the largest is given. An NQR line leaves out the hyperfine field of that order, which would split it.", "Our tests had no ²H. Where water or a CH₃, NH₃ or NH₄ group turns, a measured coupling is an average, and can be far smaller.", "The remaining notes are on the crystal's structure and ground state.", "r²SCAN can make the volume of a compound of divalent Eu 5% too small.", "r²SCAN puts europium's filled 4f states too high, so the real gap may be much wider than r²SCAN's.", "r²SCAN+rVV10 can choose the wrong magnetic order, or give one to a crystal that really has none."], "caution": "Some of these results are doubtful; see the notes after them.", "values": {"sites": {"Eu": {"Vzz_1e21_V_per_m2": 9.09, "asymmetry": 0.26, "isotope": "151Eu", "quadrupole_coupling_size_MHz": 198, "highest_NQR_line_MHz": 58.8}, "O": {"Vzz_1e21_V_per_m2": -12.6, "asymmetry": 0.88, "isotope": "17O", "quadrupole_coupling_size_MHz": 7.79, "highest_NQR_line_MHz": 2.1}, "H1": {"Vzz_1e21_V_per_m2": 3.32, "asymmetry": 0.12, "isotope": "2H", "quadrupole_coupling_size_MHz": 0.23, "highest_NQR_line_MHz": 0.179}, "H2": {"Vzz_1e21_V_per_m2": 3.75, "asymmetry": 0.11, "isotope": "2H", "quadrupole_coupling_size_MHz": 0.259, "highest_NQR_line_MHz": 0.201}, "Cl": {"Vzz_1e21_V_per_m2": 0.95, "asymmetry": 0.65, "Vzz_axis": "at 68° to the line to its nearest atom, an H", "isotope": "35Cl", "quadrupole_coupling_size_MHz": 1.88, "highest_NQR_line_MHz": 1.01}}}, "structure": {"cell": {"a": 11.59, "b": 6.316, "c": 6.597, "beta": 106.19}, "sites": [["Eu", "4e", 0, 0.2428, 0.25], ["O", "8f", 0.109, 0.0829, 0.9732], ["H", "8f", 0.1221, 0.1962, 0.8792], ["H", "8f", 0.1898, 0.0448, 0.0574], ["Cl", "8f", 0.1474, 0.4075, 0.6554]], "relaxed_in": "r²SCAN+rVV10", "starting_structure": "a guess, made by putting other elements into another crystal's structure, and relaxing or resizing it with learned potentials"}, "ground_state": {"method": "r²SCAN+rVV10", "program": "dft", "energy_above_hull_meV_per_atom": 0, "magnetic_order": "ferromagnetic", "kind_of_order_is_decided_in_this_method": false}, "notes_on_the_results": {"notes": ["By Löwdin's projections, Cl's p orbital along the axis of Vzz holds 1.83 electrons, and the two across it 1.85 each on average. These counts move charge from anions to cations, so they compare only between sites with like neighbours, and to about 0.03 electron. In our tests an imbalance of under 0.2 electron followed the gradient poorly.", "Where the asymmetry is near 1, Vzz's sign and axis say little.", "The remaining notes are on the crystal's structure and ground state.", "The magnetic order is undecided, since the lowest states are too close to rank with confidence.", "The gap depends on the order: in r²SCAN+rVV10 and on the same k-points, another state, with opposed spins and no net moment, has a gap that is 0.11 eV wider."]}, "run_times": {"this_property": ["r²SCAN+rVV10 single point with electric field gradients (18 atoms, 6×6×6 k-mesh, spin-polarised): 16 s on 16 vCPUs (AMD EPYC).", "r²SCAN+rVV10 single point (18 atoms, 6×6×6 k-mesh, spin-polarised): 68 s on 16 vCPUs (Intel Xeon).", "Together these used 22 vCPU-minutes."]}}